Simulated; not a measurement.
{"fragment": "cyclo[CH2CH2CH2CHCHCH]", "formula": "C6H9", "face": "Ir(100)", "about": "Part of a network of reactions for the thermal atomic layer deposition of Ir on itself. The slab was cut from the crystal at rev-vdW-DF2's lattice (a = 3.859 Å), and is 7.7 Å thick, with its lowest 60% of atoms held. In rev-vdW-DF2 its surface energy is 22% above that of the lowest face that was tried, (111). In rev-vdW-DF2's tests of this slab with Cl, CO and an adatom, a finer k-mesh than the energies' moved an energy of adsorption by up to 0.009 eV (0.5%), a wider cell (where the site was the same) by 0.02 eV (0.9%), and more held layers by 0.06 eV (3.3%), where the percentages are of those energies' mean size. This face is as it was cut. A real clean Ir(100) takes on a denser, nearly hexagonal top layer, which many adsorbates undo, and which wasn't calculated.", "method": "Plane-wave PAW DFT. rev-vdW-DF2 made the structures and vibrations, from starts that learned potentials proposed, and r²SCAN+rVV10, optB88-vdW and RPBE are single points on those structures. optB88-vdW is close kin to rev-vdW-DF2, so their agreement shows little, and RPBE has no dispersion, so it binds large fragments too weakly. A star marks what is adsorbed. Each fragment is alone in its cell on a clean face, where a film that grows is crowded and rough. Energies are electronic, with no zero-point energy unless they say so. The slab is Ir80, with its lowest 48 atoms held, in a cell of 1.19 nm² by 25 Å, with a dipole correction. Its k-mesh is 2×2 shifted for structures and 3×3 shifted for energies, which are extrapolated from a Gaussian smearing of 0.2 eV. Each energy had a search for lower electronic states. rev-vdW-DF2's also tested for a magnet, and the other methods have spin only where it found one. Free molecules and solids were relaxed in rev-vdW-DF2 too, in cells and meshes of their own, and each method has one cutoff for them and the slab. Atoms count as bonded within 1.22 times the sum of their covalent radii plus 0.1 Å, and hollows of different stacking aren't told apart. Wavenumbers are with the slab held still, so by the reduced mass the stretch of a bond to one of its atoms is too low, by up to about half where that atom is much the lighter.", "search": "The learned potential PET-MAD relaxed 112 starts, which were made by docking it at random sites. It then tried 96 changes to the lowest. Another learned potential relaxed 144 more starts. DFT relaxed 5 of the proposed structures.", "known_errors": ["Against 9 binding energies of H, O and small molecules on Ru, Rh and Ir, derived from measurements, the mean absolute error was 0.33 eV (29% of the mean size) in rev-vdW-DF2, 0.49 (43%) in r²SCAN+rVV10, 0.33 (29%) in optB88-vdW and 0.29 (25%) in RPBE. In rev-vdW-DF2, all of them were too strong. RPBE's error is mostly that of NH₃ and two alkanes, which it binds too weakly or not at all. In rev-vdW-DF2, 7 differences between them of over 0.2 eV (0.61 on average) were 25% off, and 100% had the right sign. So rev-vdW-DF2 missed our pass mark (0.2 eV and 25%, with differences under 50% off and 85% right in sign). Trends between faces are barely tested. No measured case had a halogen, a precursor or a large ligand, or was on Mo or a compound.", "A random 75 early fragments were searched again, about three times as hard and from another seed. In rev-vdW-DF2 that found a state over 0.1 eV lower (3% of a mean formation energy) in 6 of them, by at most 0.8 eV. The larger ones among them had had about 50 to 65 starts on PET-MAD, where later ones have 112."], "first_starts_that_became_something_else_on_PET-MAD": {"cyclo[CCH2CH2CH2CHCH]* + H*": 4, "cyclo[CCHCH2CH2CH2CH]* + H*": 3, "[CH]1[CH]2[CH2][CH2][CH2][CH]12*": 3, "cyclo[CCCH2CH2CH2CH]* + 2 H*": 1, "others": 1}, "formation_energy_eV": {"reaction": "6 CH4(g) → cyclo[CH2CH2CH2CHCHCH]* + 7.5 H2(g)", "rev-vdW-DF2": 3.48, "r²SCAN+rVV10": 3.88, "optB88-vdW": 3.54, "RPBE": 5.81, "range": "2.33 eV, 56% of their mean size (0.40 eV without RPBE)", "signs": "agree"}, "in_rev-vdW-DF2": {"bonded": "C to 1 Ir (×3); H to 1 Ir", "bonds_to_the_slab_Å": {"C1–Ir(s)": [2.14], "C3–Ir(s)": [2.18], "H10–Ir(s)": [1.98], "C14–Ir(s)": [2.18]}, "own_bonds_Å": {"C1–C3": 1.5, "C3–C5": 1.53, "C5–C8": 1.52, "C8–H10": 1.15, "C8–C11": 1.52, "C1–C14": 1.5, "C11–C14": 1.53}, "bader_charge_e": -0.07, "bader_charges_e": {"C1": -0.11, "C3": -0.1, "C5": 0.05, "C8": 0.03, "C11": 0.05, "C14": -0.1}, "work_function_eV": {"clean": 5.81, "with_it": 4.88}, "d_band_centre_of_the_bonded_atoms_when_clean_eV": -2.02, "largest_move_of_a_slab_atom_Å": 0.08, "wavenumbers_cm-1": "92 106 143 207 220 358 375 427 459 504 580 643 766 801 843 845 876 885 958 980 1008 1035 1060 1076 1108 1130 1208 1211 1258 1272 1305 1316 1333 1367 1401 1414 2401 2866 2870 2918 2948 2952 2961 2966 2968", "poses_and_their_eV_above_it_on_the_structures_mesh": [["C to 1 Ir (×3); H to 1 Ir", 0.0], ["C to 1 Ir (×3)", 0.07], ["C to 1 Ir (×3)", 0.13], ["C to 1 Ir (×3)", 0.14], ["C to 2 Ir (×2); H to 1 Ir (×2); C to 1 Ir", 0.41]], "structure_Å": "C1 0.00 0.00 2.02; H2 -0.68 -0.68 2.58; C3 1.45 -0.37 2.12; H4 1.54 -1.43 2.41; C5 2.29 0.50 3.05; H6 3.37 0.31 2.89; H7 2.07 0.17 4.09; C8 1.98 1.98 2.95; H9 2.56 2.56 3.68; H10 2.39 2.39 1.96; C11 0.50 2.30 3.05; H12 0.17 2.07 4.09; H13 0.31 3.37 2.89; C14 -0.38 1.45 2.12; H15 -1.43 1.54 2.41; Ir(s) -0.52 -0.52 0.02; Ir(s) 2.17 -0.52 0.07; Ir(s) 2.23 2.23 0.00; Ir(s) -0.52 2.17 0.07"}, "run_times": ["a search for a fragment's poses with the learned potential PET-MAD (95 atoms): 689 s on 16 vCPUs (Intel Xeon).", "relaxations with a learned potential, and not DFT (95 atoms): 21 s on one shared H100.", "rev-vdW-DF2 relaxation of a slab, 6 runs (80 to 95 atoms): 58 to 483 s each on 16 vCPUs (AMD EPYC, Intel Xeon).", "rev-vdW-DF2 single point on a slab, with a search for lower electronic states, 3 runs (80 to 95 atoms): 29 to 641 s each on 16 vCPUs (AMD EPYC).", "r²SCAN+rVV10 single point on a slab, with a search for lower electronic states, 2 runs (80 to 95 atoms): 193 to 358 s each on 16 vCPUs (AMD EPYC).", "optB88-vdW single point on a slab, with a search for lower electronic states, 2 runs (80 to 95 atoms): 49 to 98 s each on 16 vCPUs (AMD EPYC).", "RPBE single point on a slab, with a search for lower electronic states, 2 runs (80 to 95 atoms): 56 to 60 s each on 16 vCPUs (AMD EPYC).", "rev-vdW-DF2 force constants of an adsorbate by finite differences in the DFT code, 3 runs (95 atoms): 757 to 1,246 s each on 16 vCPUs (Intel Xeon)."]}